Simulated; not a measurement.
{"formula": "Cu2In2Se3S", "space_group": "C2", "property": "a calculation that gave no result", "of": {"calculation": "the electrons' response", "settings": {"functional": "hse06"}}, "method": {"name": "the electrons' response in HSE06, for the crystal as relaxed in r²SCAN", "program": "dft"}, "notes": ["The remaining notes are on the crystal's structure and ground state.", "r²SCAN puts Cu's and Ag's filled d levels too high, so such a compound's gap is typically 0.6 to 1.1 eV too narrow, and can close."], "structure": {"cell": {"a": 12.878, "b": 5.727, "c": 5.736, "beta": 116.42}, "sites": [["Cu", "4c", 0.118, 0, 0.8516], ["In", "4c", 0.1237, 0.4808, 0.3776], ["Se", "2a", 0, 0.7674, 0], ["Se", "4c", 0.2502, 0.2362, 0.2175], ["S", "2b", 0, 0.215, 0.5]], "relaxed_in": "r²SCAN", "starting_structure": "a calculated one, made by putting other elements into a structure from the Materials Project or the Crystallography Open Database and relaxing it with the learned potential PET-OMat"}, "ground_state": {"method": "r²SCAN", "program": "dft", "energy_above_hull_meV_per_atom": 2, "magnetic_order": "none"}, "notes_on_the_results": {"notes": ["The electrons, or their response, did not reach self-consistency."]}, "run_times": {"this_calculation": ["HSE06 single point (8 atoms, 50 k-points): 24 s on 16 vCPUs (AMD EPYC).", "HSE06 DFPT permittivity and Born charges with their ground state, with its SCF unconverged, 2 runs (8 atoms, 50 k-points): 17 to 44 s each on 16 vCPUs (AMD EPYC).", "Together these used 23 vCPU-minutes."]}}